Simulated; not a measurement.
{"formula": "Y2ScGa", "space_group": "P4/mmm", "property": "electric field gradients and quadrupole couplings", "method": {"name": "r²SCAN", "program": "dft", "known_error": "In our tests on 74 crystals, none a known magnet or with a U, 83 quadrupole couplings lay typically 10% from the measured ones, but small ones can be far off, and in four salts with nearly degenerate d orbitals Fe's Mössbauer splittings were mostly 1.6 to 3 times too large."}, "notes": ["The gradients are for atoms at rest. Vzz is the tensor's principal value of largest size. A coupling is the size of eQVzz/h, for the isotope's tabulated quadrupole moment Q (Stone, IAEA, INDC(NDS)-0833, 2021).", "The gradients are those of the magnetic state, whose order, uneven filling of the orbitals or slight distortion can give a site a gradient or an asymmetry that the structure's symmetry forbids. Where it makes a site's atoms differ, the largest is given. An NQR line leaves out the hyperfine field of that order, which would split it.", "The remaining notes are on the crystal's structure and ground state.", "r²SCAN can give a metal moments that are too large, or that the real one lacks, and can choose the wrong order."], "caution": "Some of these results are doubtful; see the notes after them.", "structure": {"cell": {"a": 3.551, "c": 8.355}, "sites": [["Y", "2g", 0, 0, 0.2843], ["Sc", "1c", 0.5, 0.5, 0], ["Ga", "1d", 0.5, 0.5, 0.5]], "relaxed_in": "r²SCAN", "starting_structure": "a calculated one from the Alexandria database"}, "values": {"sites": {"Y": {"Vzz_1e21_V_per_m2": -0.35, "asymmetry": 0.0}, "Sc": {"Vzz_1e21_V_per_m2": 0.57, "asymmetry": 0.0, "isotope": "45Sc", "quadrupole_coupling_size_MHz": 3.05, "highest_NQR_line_MHz": 0.654}, "Ga": {"Vzz_1e21_V_per_m2": -4.13, "asymmetry": 0.0, "Vzz_axis": "along c", "isotope": "69Ga", "quadrupole_coupling_size_MHz": 17.1, "highest_NQR_line_MHz": 8.54}}}, "ground_state": {"method": "r²SCAN", "program": "dft", "energy_above_hull_meV_per_atom": 122, "magnetic_order": "antiferromagnetic"}, "notes_on_the_results": {"notes": ["By Löwdin's projections, Ga's p orbital along the axis of Vzz holds 0.96 electrons, and the two across it 0.76 each on average. These counts move charge from anions to cations, so they compare only between sites with like neighbours, and to about 0.03 electron. In our tests an imbalance of under 0.2 electron followed the gradient poorly.", "At Y and Sc, a coarser mesh of k-points may change the gradient by up to a quarter, or by 0.04 × 10²¹ V/m² where it is small."]}, "run_times": {"this_property": ["r²SCAN single point with electric field gradients, 2 runs (8 atoms, spin-polarised): 58 s (900 k-points) and 75 s (1,944 k-points) on 16 vCPUs (Intel Xeon).", "r²SCAN single point (8 atoms, 1,014 k-points, spin-polarised): 69 s on 16 vCPUs (Intel Xeon).", "Together these used 54 vCPU-minutes."]}}